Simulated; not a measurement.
{"formula": "AuSnSe2", "space_group": "R-3m", "property": "plasma frequency and Fermi velocity", "method": {"name": "r²SCAN+rVV10", "program": "The DFT code and BoltzTraP2 26.3.1", "known_error": "In our tests on 28 metals, its plasma frequencies missed the measured ones by 13% in the median and were mostly too high, most of all in the magnets Fe and FeSn, at 1.7 and 2.6 times the measured."}, "notes": ["BoltzTraP2 interpolated the bands from 213 irreducible k-points. The sums over the Fermi surface are at 300 K, without spin–orbit coupling. The plasma frequency is Drude's, unscreened. All electrons are taken to have one mean free path λ, which isn't calculated. Correlations that make electrons heavier are left out."], "caution": "The crystal's structure or ground state is in some doubt; see the notes after the results.", "structure": {"cell": {"a": 4.155, "c": 23.262}, "sites": [["Au", "3a", 0, 0, 0], ["Sn", "3b", 0, 0, 0.5], ["Se", "6c", 0, 0, 0.1022]], "relaxed_in": "r²SCAN+rVV10", "starting_structure": "a calculated one from the Alexandria database"}, "values": {"plasma_frequency_eV": 3.28, "rms_fermi_velocity_1e5_m_per_s": 5.13, "resistivity_times_mean_free_path_1e-16_ohm_m2": 24.2, "lowest_plasma_frequency_eV": 2.85, "highest_plasma_frequency_eV": 4.01, "resistivity_times_mean_free_path_along_best_axis_1e-16_ohm_m2": 16.1, "resistivity_times_mean_free_path_along_worst_axis_1e-16_ohm_m2": 32.2}, "ground_state": {"method": "r²SCAN+rVV10", "program": "dft", "energy_above_hull_meV_per_atom": 195, "magnetic_order": "none"}, "notes_on_the_results": {"notes": ["The plasma frequency is 2.85 eV in the ab plane and 4.01 along c, with a root mean square of 3.28. On their own k-mesh, these sums have 0.45 states per eV and atom at the Fermi level.", "The resistivity times λ is 32.2 × 10⁻¹⁶ Ω m² in the ab plane and 16.1 along c, with a harmonic mean of 24.2.", "The remaining notes are on the crystal's structure and ground state.", "Another structure of this formula, one built by analogy with a form of AgSnSe₂, in space group R-3m too but with its atoms arranged differently, lies 75 meV per atom below the crystal."]}, "run_times": {"this_property": ["r²SCAN+rVV10 single point with band energies, 2 runs (4 atoms, 400 k-points): 11 s (bands at 80 k-points) and 41 s (bands at 213 k-points) on 4 vCPUs (Intel Xeon).", "r²SCAN+rVV10 single point with band energies (4 atoms, 400 k-points, bands at 320 k-points): 6 s on 16 vCPUs (Intel Xeon).", "BoltzTraP2, band interpolation and Boltzmann transport, 2 runs (4 atoms, 1 band): 3 s (80 irreducible k-points) and 4 s (213 irreducible k-points) on 4 vCPUs (AMD EPYC).", "Together these used 5.5 vCPU-minutes."]}}